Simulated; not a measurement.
{"formula": "YNiRh4Ga2", "space_group": "P4/mmm", "property": "magnetic ground state among collinear orders", "method": {"name": "r²SCAN", "program": "dft", "known_error": "On metals of V to Ni other than oxides and halides in our tests, it told rightly whether a magnet has a net moment or is an antiferromagnet in 82 of 96, made strong magnets' net moments 14% too large on average, and gave moments to 13 of 22 that have no magnetic order. Its competing phases and elements may have used any of our builds. Put on one zero, their energies agreed within 0.13 meV per atom in nine of ten, but about one magnetic run in fifty ended in another state."}, "notes": ["The moments are spins alone, and a site's is that within a sphere whose radius is about 0.4 of its atom's shortest bond.", "Plain r²SCAN's moments in the antiferromagnetic metals that we tested were about right where the measured ones are large, but 1 to 2 μB too high where those are about 2 μB or less. Plain r²SCAN also gives moments, small or large, to many metals that have no magnetic order."], "caution": "Some of these results are doubtful; see the notes after them.", "values": {"magnetic_order": "antiferromagnetic", "kind_of_order_is_decided_in_this_method": true, "net_moment_μB_per_formula_unit": 0.0, "site_moments_μB": {"Ni": [1.05, -1.05], "Rh": [0.25, -0.25]}, "list_of_orders": [{"order": "the ground state's order (spins opposed in none of the Ni–Ni pairs at 4.32 Å and all at 6.30 Å)", "energy_meV_per_magnetic_atom": -17.3}, {"order": "parallel spins", "energy_meV_per_magnetic_atom": 0}, {"order": "spins opposed in all of the Ni–Ni pairs at 4.32 Å and all at 6.30 Å", "energy_meV_per_magnetic_atom": 42}, {"order": "spins opposed in all of the Ni–Ni pairs at 4.32 Å and none at 6.30 Å", "energy_meV_per_magnetic_atom": 61}]}, "structure": {"cell": {"a": 4.317, "c": 6.296}, "sites": [["Y", "1a", 0, 0, 0], ["Ni", "1d", 0.5, 0.5, 0.5], ["Rh", "4i", 0, 0.5, 0.2764], ["Ga", "1b", 0, 0, 0.5], ["Ga", "1c", 0.5, 0.5, 0]], "relaxed_in": "r²SCAN", "starting_structure": "a calculated one from the Open Quantum Materials Database"}, "ground_state": {"method": "r²SCAN", "program": "dft", "energy_above_hull_meV_per_atom": 50}, "notes_on_the_results": {"notes": ["By their coarse meshes of k-points, the list's energies can be several meV off.", "Spins are parallel out to 6.11 Å, and opposed in all of the Ni–Ni pairs at 6.30 Å and in all at 7.63 Å. The spins form alternating (001) layers, 6.3 Å apart.", "This is the lowest state found from seven collinear starts. The list's distances and energies, per Ni, are from rougher runs with fewer k-points, on the structure relaxed from parallel spins. With the full k-points, and relaxed only where that promised a gain, this state lies 22 meV per Ni below parallel spins. Relaxing this order promised next to no gain, so its structure is the one to which the parallel start relaxed. The list leaves out further states, from +85 up."]}}